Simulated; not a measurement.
{"formula": "MgAu2", "space_group": "Cmcm", "property": "relaxed structure and formation energy", "method": {"name": "r²SCAN", "program": "dft", "known_error": "On alloys and other crystals with few anions or none in our tests, it missed measured formation enthalpies by 0.05 eV per atom and volumes by 1.5% on average. Its competing phases and elements may have used any of our builds. Put on one zero, their energies agreed within 0.13 meV per atom in nine of ten, but about one magnetic run in fifty ended in another state."}, "notes": ["The values with spin–orbit coupling rest on a further run, with no atom moved. All the others leave it out.", "The hull is built from a list of measured and predicted phases of these elements, in the same method. Most of those were relaxed by a learned potential and then loosely by DFT, which in a few left the potential's cell as it was.", "In our tests the cohesive energies of 22 transition metals missed by 0.4 eV per atom on average, and a compound carries its elements' errors in proportion.", "The states at the Fermi level are averaged over about 0.1 eV.", "The formation energy is relative to hcp Mg and fcc Au."], "values": {"formation_energy_eV_per_atom": -0.472, "energy_above_hull_meV_per_atom": 5, "cohesive_energy_eV_per_atom": 3.32, "band_gap_eV": 0.0, "states_at_fermi_level_per_eV_per_atom": 0.28, "unenhanced_sommerfeld_coefficient_mJ_per_K2_per_mol_of_atoms": 0.67, "density_g_per_cm3": 13.24, "volume_Å3_per_atom": 17.49, "magnetic_order": "none", "formation_energy_with_spin_orbit_eV_per_atom": -0.473, "band_gap_with_spin_orbit_eV": 0.0, "states_at_fermi_level_with_spin_orbit_per_eV_per_atom": 0.29, "dimensions_of_bonding": 3, "is_polar": false, "nearest_neighbours_Å": {"Mg–Au": 2.82}, "neighbours": {"Mg": "10 Au at 2.82 to 2.99 Å and 2 Mg at 3.19 Å [anticuboctahedron]", "Au": "5 Mg at 2.82 to 2.99 Å and 7 Au (1 at 2.85, 4 at 2.91 and 2 at 3.16 Å) [anticuboctahedron]"}, "lowest_mixture_of_other_formulas": [{"formula": "Mg2Au3", "space_group": "I4/mmm", "share_of_atoms": 0.556, "formation_energy_eV_per_atom": -0.533, "structure_is_from": "Alexandria"}, {"formula": "MgAu3", "space_group": "Cmcm", "share_of_atoms": 0.444, "formation_energy_eV_per_atom": -0.408, "structure_is_from": "the Materials Project"}], "energy_above_that_mixture_meV_per_atom": 5}, "structure": {"cell": {"a": 8.827, "b": 4.919, "c": 4.834}, "sites": [["Mg", "4c", 0, 0.212, 0.25], ["Au", "8g", 0.1615, 0.7065, 0.25]], "relaxed_in": "r²SCAN", "before_relaxation": {"source": "a calculated one from the Alexandria database", "space_group": "Cmcm", "cell": {"a": 8.945, "b": 4.96, "c": 4.867}, "sites": [["Mg", "4c", 0, 0.213, 0.25], ["Au", "8g", 0.1609, 0.7088, 0.25]]}}, "notes_on_the_results": {"notes": ["DFT reaches this structure both by itself and after a learned potential has taken the relaxation's first steps. No distortion of lower symmetry was looked for, except any that an order of spins or orbitals brings, so the crystal may be unstable against one.", "Another structure of this formula, one built by analogy with a form of Au₂Be, in space group I4/mmm, lies 3 meV per atom above the crystal, which counts as a tie, and has nearly the same volume.", "No lower state came from starting with parallel spins."]}, "run_times": {"relaxation_and_ground_state": ["The learned potential PET-MAD, first guess at the structure, which DFT may not use (6 atoms): 10 s on 4 vCPUs (AMD EPYC).", "r²SCAN single point, 6 runs (6 atoms): from 4 s (300 k-points, light settings) to 9 s (800 k-points) on 4 vCPUs (AMD EPYC), summing to 35 s.", "r²SCAN relaxation, 2 runs (6 atoms): 5 s (128 k-points, 4 steps) and 11 s (360 k-points, 8 steps) on 4 vCPUs (AMD EPYC).", "r²SCAN relaxation (6 atoms, 800 k-points, 5 steps): 9 s on 16 vCPUs (Intel Xeon).", "r²SCAN single point with band energies (6 atoms, 448 k-points, bands at 335 k-points): 6 s on 16 vCPUs (AMD EPYC).", "r²SCAN single point with density of states (6 atoms, 216 k-points, 1,728-point k-mesh for the density of states): 9 s on 4 vCPUs (AMD EPYC).", "r²SCAN+SOC single point with density of states (6 atoms, 216 k-points, 1,728-point k-mesh for the density of states): 14 s on 16 vCPUs (AMD EPYC).", "Together these used 12 vCPU-minutes."]}}